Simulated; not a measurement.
{"fragment": "H", "formula": "H", "covered_by": "(MeCp)*, 3 in the cell, or 1.9 a nm²", "abbreviations": {"MeCp": "methylcyclopentadienyl, C6H7"}, "face": "Ir(111)", "about": "Part of a network of reactions for the thermal atomic layer deposition of Ir on itself. The slab was cut from the crystal at rev-vdW-DF2's lattice (a = 3.859 Å), and is 11.1 Å thick, with its lowest 67% of atoms held. In rev-vdW-DF2's tests of this slab with Cl, CO and an adatom, a finer k-mesh than the energies' moved an energy of adsorption by up to 0.02 eV (1.0%), a wider cell (where the site was the same) by 0.05 eV (2.3%), and more held layers by 0.06 eV (2.9%), where the percentages are of those energies' mean size.", "method": "Plane-wave PAW DFT in our DFT code. rev-vdW-DF2 made the structures and vibrations, from starts that learned potentials proposed, and r²SCAN+rVV10, optB88-vdW and RPBE are single points on those structures. optB88-vdW is close kin to rev-vdW-DF2, so their agreement shows little. RPBE has no dispersion, so it binds large fragments too weakly, to the slab and to each other. A star marks what is adsorbed. Energies are electronic, with no zero-point energy unless they say so. PET-MAD ran with D3 dispersion. The slab is Ir150, with its lowest 100 atoms held, in a cell of 1.61 nm² by 27.5 Å, with a dipole correction. Its k-mesh is 2×2 shifted for structures and 3×3 shifted for energies, which are extrapolated from a Gaussian smearing of 0.2 eV. Each energy had a search for lower electronic states. rev-vdW-DF2's also tested for a magnet, and the other methods have spin only where it found one. In a bond or a structure the slab's atoms are marked (s) and the layer's (l), and z is from the slab's highest atom under the layer alone. Atoms count as bonded within 1.22 times the sum of their covalent radii plus 0.1 Å, and hollows of different stacking aren't told apart. Wavenumbers are with the slab held still, so by the reduced mass the stretch of a bond to one of its atoms is too low, by up to about half where that atom is much the lighter. The layer is held still too, so the stretch of a heavy atom's bond to one of its light atoms can be several times too low. The layer's copies are spectators, and whatever the equation names is added to them. Every structure has that same count, which stay whole on the slab but are arranged anew, and its energy is taken against the layer alone, as its own search arranged it, which needn't be the lowest way. What is added can squeeze the spectators into the rest of a small cell, which can cost more than on a wide face at this coverage. Only a metal atom that is added, bare or in a complex, may bond to spectators, and not if one of its ligands is their like. Any other bond to one counts as another species, and so as another step. Whether such a layer would form, or last at a process's temperature, isn't tested here.", "the_layer_alone_in_rev-vdW-DF2": {"copies_by_their_bonds": {"C to 1 Ir (×5)": 3}}, "known_errors": ["Against 9 binding energies of H, O and small molecules on Ru, Rh and Ir, derived from measurements, the mean absolute error was 0.33 eV (29% of the mean size) in rev-vdW-DF2, 0.49 (43%) in r²SCAN+rVV10, 0.33 (29%) in optB88-vdW and 0.29 (25%) in RPBE. In rev-vdW-DF2, all of them were too strong. RPBE's error is mostly that of NH₃ and two alkanes, which it binds too weakly or not at all. In rev-vdW-DF2, 7 differences between them of over 0.2 eV (0.61 on average) were 25% off, and 100% had the right sign. So rev-vdW-DF2 missed our pass mark (0.2 eV and 25%, with differences under 50% off and 85% right in sign). Trends between faces are barely tested. No measured case had a halogen, a precursor or a large ligand, or was on Mo or a compound.", "That check is of clean faces. Among spectators only two values were checked, water's binding among O on Ru and CO's barrier to burning among O on Rh (with 0.44 of a layer, against the measured 0.5), and the mean absolute error was 0.18 eV (20% of the mean size) in rev-vdW-DF2, 0.33 (37%) in r²SCAN+rVV10, 0.18 (21%) in optB88-vdW and 0.27 (30%) in RPBE. These are too few for a pass.", "A lower arrangement may exist. A fragment that is no step's reactant has seldom had such a start.", "Of 161 random states and tops on covered faces, a search twice as long from another seed found one lower by over 0.1 eV for 29 (18%), by 1.12 eV at most, and only a higher one for 25. It found one for 1 of the 2 that had none.", "In 14 random cases with no spin in the narrower cells, VASP's r²SCAN+rVV10 gave the saddles' heights over their two ends within 0.008 eV of this program's on average (1.0% of their mean size), and 0.04 eV at worst."], "search": "The learned potential PET-MAD relaxed 56 starts, and then 32 changes to the lowest. Another learned potential relaxed the lowest again. DFT relaxed 4 of the proposed structures.", "reaction": "0.5 H2(g) → H*", "its_energy_eV": {"covered": {"rev-vdW-DF2": -0.44, "r²SCAN+rVV10": -0.55, "optB88-vdW": -0.41, "RPBE": -0.29, "range": "0.26 eV, 62% of their mean size (0.14 eV without RPBE)", "signs": "agree"}, "clean": {"rev-vdW-DF2": -0.5, "r²SCAN+rVV10": -0.62, "optB88-vdW": -0.47, "RPBE": -0.37}}, "rise_from_the_clean_face_eV": {"rev-vdW-DF2": 0.06, "r²SCAN+rVV10": 0.07, "optB88-vdW": 0.06, "RPBE": 0.08, "range": "0.02 eV, of values near zero (0.01 eV without RPBE)", "signs": "agree"}, "in_rev-vdW-DF2": {"bonded": "H to 1 Ir", "bonded_on_the_clean_face": "H to 1 Ir", "bonds_to_the_slab_Å": {"H1–Ir(s)": [1.6]}, "bader_charge_e": -0.11, "work_function_eV": {"the_layer_alone": 4.01, "with_it": 4.02}, "wavenumbers_cm-1": "397 509 2093", "to_the_nearest_spectators_Å": ["H1–H(l) 2.19", "H1–H(l) 3.49", "H1–H(l) 4.07"], "structure_Å": "H1 0.00 0.00 1.47; Ir(s) 0.13 0.01 -0.12; H(l) 1.81 0.72 2.47; H(l) -2.45 -2.31 2.38; H(l) -1.89 3.36 2.77"}, "notes": ["Some of the clean face's values are from a cell of another width."], "run_times": ["a search for a fragment's layers with the learned potential PET-MAD (241 atoms): 2,875 s on 16 vCPUs (AMD EPYC).", "anneals by molecular dynamics, and relaxations with a learned potential, and not DFT (189 atoms): 151 s on one shared H100.", "relaxations with a learned potential, and not DFT, 2 runs (189 to 190 atoms): 1 to 2 s each on one shared H100.", "rev-vdW-DF2 relaxation of a slab in our DFT code, 9 runs (189 to 190 atoms): 233 to 504 s each on 16 vCPUs (AMD EPYC).", "a run of our DFT code that needed more memory, 3 runs (189 to 190 atoms): 253 to 425 s each on 16 vCPUs (AMD EPYC).", "rev-vdW-DF2 single point on a slab in our DFT code, with a search for lower electronic states, 3 runs (189 to 190 atoms): 839 to 1,281 s each on 32 vCPUs (AMD EPYC).", "a search for a fragment's poses with the learned potential PET-MAD (151 atoms): 114 s on 16 vCPUs (AMD EPYC).", "a search for a fragment's poses among spectators with the learned potential PET-MAD (190 atoms): 276 s on 16 vCPUs (AMD EPYC).", "r²SCAN+rVV10 single point on a slab in our DFT code, with a search for lower electronic states, 2 runs (189 to 190 atoms): 792 to 814 s each on 16 vCPUs (AMD EPYC).", "optB88-vdW single point on a slab in our DFT code, with a search for lower electronic states, 2 runs (189 to 190 atoms): 238 to 385 s each on 16 vCPUs (AMD EPYC).", "RPBE single point on a slab in our DFT code, with a search for lower electronic states, 2 runs (189 to 190 atoms): 256 to 306 s each on 16 vCPUs (AMD EPYC).", "rev-vdW-DF2 single point on a slab in our DFT code, with a search for lower electronic states (189 atoms): 169 s on 16 vCPUs (AMD EPYC).", "rev-vdW-DF2 force constants of an adsorbate by finite differences in our DFT code (190 atoms): 385 s on 16 vCPUs (AMD EPYC)."]}